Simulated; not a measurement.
{"formula": "BaZn2Si2O7", "space_group": "Cmcm", "property": "large polarons", "method": {"name": "r²SCAN, by Fröhlich's model and Feynman's solution of it, from the band masses, the Born charges and the vibrations at Γ", "program": "dft", "known_error": "In our tests on six simple semiconductors and halides, the electrons' coupling lay within 20% of the value that follows from measurements in five (listed by Devreese, arXiv:cond-mat/0004497) and was half of it in CuCl (whose measured phonon we took from memory), and holes, edges of d or f bands and compounds of Pb, Bi or Po weren't tested."}, "notes": ["Masses are in electron masses, at the polar phonons' energy from each band edge, and α is the Fröhlich coupling. The model leaves out short-range forces, which can trap a carrier whatever its α.", "Here k is in the reciprocal vectors of the cell that is given.", "The remaining notes are on the crystal's structure and ground state.", "The gap in r²SCAN is typically 20 to 30% too narrow, by our tests."], "caution": "Some of these results are doubtful; see the notes after them.", "structure": {"cell": {"a": 12.962, "b": 7.843, "c": 6.621}, "sites": [["Ba", "4c", 0, 0.2331, 0.25], ["Zn", "8e", 0.2747, 0, 0], ["Si", "8g", 0.1188, 0.796, 0.25], ["O", "4c", 0, 0.8807, 0.25], ["O", "8g", 0.1928, 0.9662, 0.25], ["O", "16h", 0.1318, 0.3104, 0.5444]], "relaxed_in": "r²SCAN", "starting_structure": "a calculated one from the Materials Project"}, "values": {"electron_frohlich_coupling": 2.85, "electron_polaron_binding_meV": 136, "electron_polaron_mass_m_e": 0.76, "hole_frohlich_coupling": 7.79, "hole_polaron_binding_meV": null, "hole_polaron_mass_m_e": null, "mean_longitudinal_polar_phonon_meV": 46}, "ground_state": {"method": "r²SCAN", "program": "dft", "energy_above_hull_meV_per_atom": 0, "magnetic_order": "none"}, "notes_on_the_results": {"notes": ["ε∞ is 2.88 and ε₀ is 8.94, and 1/ε∞ − 1/ε₀, as a mean over directions, is 0.234. The longitudinal polar modes that screen most lie between 14 and 128 meV. One mean stands for them only roughly.", "Electrons, at Γ: the conductivity mass is 0.42, and α uses ⟨√m⟩² = 0.42. Summed over the polar modes, α is 2.85, and with a mean phonon of 46 meV the length √(ħ/2mω) is 14.1 Å. The polaron is bound by 136 meV, and its mass is 0.76.", "Holes, at the zone-boundary point k = (1, 0, 0): the conductivity mass is 2.7, and α uses ⟨√m⟩² = 3.1. Summed over the polar modes, α is 7.79, and with a mean phonon of 46 meV the length √(ħ/2mω) is 5.2 Å. The polaron is bound by 426 meV, and its mass is 190. With the band's anisotropy, the coupling is taken to add to the polaron's mass as α = 9.16 would in a round band. By direction and band, the masses run from about 1.3 to 5.8 or more, so one mass stands for them only roughly. The polaron's binding and mass count as no value, since so strongly coupled a carrier may well trap itself and hop, which a large polaron's model doesn't describe."]}, "run_times": {"this_property": ["r²SCAN DFPT Γ-point phonons, permittivity and Born charges with their ground state (24 atoms, 36 k-points, further k-points of its own for the field's response): 37 s on 16 vCPUs (AMD EPYC).", "r²SCAN single point with band energies, 2 runs (24 atoms, 36 k-points, bands at 56 k-points): 16 to 17 s each on 16 vCPUs (Intel Xeon).", "Together these used 19 vCPU-minutes."]}}